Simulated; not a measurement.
{"formula": "FeCl2·2H2O", "space_group": "C2/m", "property": "phonon spectrum", "method": {"name": "harmonic phonons by finite displacements in r²SCAN+U+rVV10", "program": "Our DFT code for the forces and phonopy 4.13 for the dynamical matrices, with our own scripts for the force constants, their interpolation and the sums", "known_error": "In our tests of r²SCAN, 11 of 136 crystals with a measured structure had an imaginary mode, and in 7 crystals whose lowest mode was at 20i to 73i cm⁻¹, VASP's lay within 9 cm⁻¹ of it. Those tests had phonopy's usual interpolation, and not this one, which hasn't been tested against measurement. It's least sure for the softest sound waves, which it can make too stiff or too soft, above all in layers, chains or molecules."}, "notes": ["The force constants are from frozen waves at 6 distinct wavevectors, on a superlattice that is at least 7 Å across. One further wave was calculated apart, and the interpolation doesn't use it.", "The LO–TO splitting is from Born charges and ε∞ found by perturbation theory in our DFT code with PBEsol+U, on the crystal as relaxed in PBEsol+U, with a U of 3.5 eV on Fe, so the longitudinal modes and the highest frequency are less sure than the rest.", "The optical frequencies at Γ are without the shift of the longitudinal modes.", "The zone's boundary is listed only where a wave doubles the cell.", "A negative frequency is an imaginary one.", "Wavevectors q are in the reciprocal axes of the conventional cell.", "The remaining notes are on the crystal's structure and ground state.", "In our tests on oxides, the gap in r²SCAN with a U missed measured ones by 0.5 eV on average, and was about as often too wide as too narrow.", "r²SCAN+U+rVV10 can choose the wrong magnetic order, or give one to a crystal that really has none."], "caution": "Some of these results are doubtful; see the notes after them.", "structure": {"cell": {"a": 7.184, "b": 8.418, "c": 3.634, "beta": 97.61}, "sites": [["Fe", "2a", 0, 0, 0], ["O", "4g", 0, 0.2437, 0], ["H", "8j", 0.0841, 0.3121, 0.1629], ["Cl", "4i", 0.2442, 0, 0.5521]], "relaxed_in": "r²SCAN+U+rVV10 (U = 2.5 eV on Fe)", "starting_structure": "a measured one from the Crystallography Open Database"}, "values": {"has_imaginary_modes": null, "highest_frequency_cm-1": 3644, "optical_frequencies_at_gamma_cm-1": [-13, 118, 141, 149, 169, 182, 192, 198, 209, 240, 339, 375, 400, 421, 506, 553, 616, 629, 1602, 1635, 3484, 3490, 3527, 3554], "highest_longitudinal_frequency_at_gamma_cm-1": 3644, "frequencies_at_zone_boundary_cm-1": {"q = (1, 0, 1/2)": [16, 71, 89, 100, 135, 135, 147, 153, 195, 196, 206, 217, 259, 351, 384, 418, 428, 494, 527, 619, 643, 1602, 1631, 3485, 3507, 3527, 3556], "q = (1/2, 1/2, 0)": [38, 44, 74, 112, 129, 133, 149, 153, 179, 191, 203, 231, 243, 335, 379, 410, 448, 521, 525, 615, 627, 1612, 1629, 3493, 3499, 3528, 3594], "q = (1, 0, 0)": [48, 92, 101, 108, 129, 147, 149, 158, 172, 183, 193, 226, 229, 295, 371, 418, 453, 495, 540, 582, 636, 1615, 1636, 3492, 3527, 3541, 3562], "q = (1/2, 1/2, 1/2)": [68, 85, 96, 106, 131, 149, 150, 164, 185, 191, 208, 226, 244, 376, 380, 387, 429, 516, 521, 621, 622, 1607, 1623, 3488, 3506, 3528, 3556], "q = (0, 0, 1/2)": [85, 87, 99, 119, 145, 146, 152, 167, 175, 198, 203, 226, 242, 348, 378, 429, 465, 475, 519, 599, 634, 1608, 1621, 3485, 3507, 3527, 3565]}, "dispersion_cm-1": {"(ζ, 0, 0)": {"ζ = 0": [-13, 0, 0, 0, 135, 141, 149, 169, 183, 197, 209, 209, 266, 375, 400, 421, 425, 506, 553, 616, 629, 1602, 1635, 3484, 3490, 3527, 3627], "ζ = 1/2*": [43, 58, 81, 82, 133, 142, 143, 163, 171, 196, 196, 224, 255, 332, 380, 429, 442, 521, 524, 606, 632, 1607, 1633, 3484, 3504, 3528, 3601], "ζ = 1": [48, 92, 101, 108, 129, 147, 149, 158, 172, 183, 193, 226, 229, 295, 371, 418, 453, 495, 540, 582, 636, 1615, 1636, 3492, 3527, 3541, 3562]}, "(0, ζ, 0)": {"ζ = 0": [-13, 0, 0, 0, 118, 141, 149, 182, 192, 197, 209, 211, 240, 339, 375, 400, 434, 507, 553, 616, 629, 1619, 1635, 3490, 3527, 3554, 3558], "ζ = 1/2*": [34, 58, 70, 84, 122, 146, 149, 175, 181, 191, 200, 218, 230, 312, 384, 402, 446, 501, 547, 606, 627, 1618, 1633, 3490, 3524, 3549, 3560], "ζ = 1": [48, 92, 101, 108, 129, 147, 149, 158, 172, 183, 193, 226, 229, 295, 371, 418, 453, 495, 540, 582, 636, 1615, 1636, 3492, 3527, 3541, 3562]}, "(0, 0, ζ)": {"ζ = 0": [-13, 0, 0, 0, 139, 141, 149, 169, 184, 197, 198, 209, 268, 369, 375, 400, 421, 506, 553, 616, 636, 1602, 1635, 3484, 3490, 3527, 3589], "ζ = 1/4*": [55, 60, 67, 100, 139, 149, 160, 162, 175, 195, 197, 219, 258, 362, 383, 407, 428, 509, 526, 608, 635, 1605, 1627, 3483, 3497, 3527, 3577], "ζ = 1/2": [85, 87, 99, 119, 145, 146, 152, 167, 175, 198, 203, 226, 242, 348, 378, 429, 465, 475, 519, 599, 634, 1608, 1621, 3485, 3507, 3527, 3565]}}, "density_of_states": {"bin_width_cm-1": 200, "percent_of_modes": [38, 19, 14, 7, 0, 0, 0, 0, 7, 0, 0, 0, 0, 0, 0, 0, 0, 15, 0], "percent_imaginary": "<0.1"}, "mean_frequency_cm-1": null, "zero_point_energy_meV_per_atom": null, "vibrational_entropy_J_per_K_mol_atoms": null, "isochoric_heat_capacity_J_per_K_mol_atoms": null}, "ground_state": {"method": "r²SCAN+U+rVV10", "program": "our DFT code", "energy_above_hull_meV_per_atom": 0, "magnetic_order": "antiferromagnetic"}, "notes_on_the_results": {"notes": ["For the interpolation, each force constant, apart from the dipoles' part, which is summed by Ewald's method, is shared among its pair's periodic images, with weights that fall as the seventh power of their distance, and the shares are then adjusted to meet Born and Huang's conditions of rotational invariance and zero stress. That leaves the modes at the superlattice's own wavevectors as they were calculated.", "Calculated apart, the lowest mode is 14 cm⁻¹ at q = (1/8, 1/8, 0), where the interpolation gives 14.", "It isn't settled whether any mode is imaginary. The lowest calculated mode is 13i cm⁻¹ at Γ. That mode's stiffness is within the calculation's noise of zero. It has 50% of its kinetic energy on Cl and 48% on O. O moves furthest.", "The sums over the modes don't count as values, since they need every mode to be real, which is in doubt. With every imaginary mode taken as a real one of the same size, the sums over the zone give a mean frequency of 856 cm⁻¹, a zero-point energy of 159.3 meV per atom, and at 298 K an entropy of 20.2 and a heat capacity of 16.3 J/(K·mol of atoms). The lowest gap in the spectrum runs from 553 to 582 cm⁻¹.", "The forces are those of its calculated antiferromagnetic order at 0 K.", "The dispersion's lines are in the reciprocal axes of the conventional cell, and run from Γ up to the wave that doubles the primitive cell. A point with * is interpolated, which is least sure for the lowest branches, and can make a real mode imaginary, or an imaginary one real. At ζ = 0 the longitudinal modes have their shift for that direction. On a superlattice under 10 Å across, a low mode with * can be off by half or more, as one was in our test of HfVGe."]}, "run_times": {"this_property": ["Our DFT code, r²SCAN+U+rVV10 single point, 91 runs (spin-polarised): from 12 s (18 atoms, 96 k-points) to 6.5 min (144 atoms, 20 k-points) on 16 vCPUs, summing to 1.7 h.", "Our DFT code, PBEsol+U single point, 4 runs (18 atoms, spin-polarised): from 7 s (24 k-points, light settings) to 13 s (48 k-points) on 4 vCPUs (AMD EPYC), summing to 41 s.", "Our DFT code, PBEsol+U search for the lowest filling of the orbitals, 2 runs (18 atoms, 12 k-points, spin-polarised, light settings): 6 to 15 s each on 4 vCPUs (AMD EPYC).", "Our DFT code, PBEsol+U relaxation, 3 runs (18 atoms, spin-polarised): from 7 s (48 k-points, 2 steps) to 17 s (48 k-points, 10 steps) on 16 vCPUs (AMD EPYC), summing to 39 s.", "Our DFT code, PBEsol+U single point with band energies, 2 runs (18 atoms, 180 k-points, spin-polarised): 10 s (bands at 21 k-points) and 20 s (bands at 102 k-points) on 16 vCPUs (AMD EPYC).", "Our DFT code, PBEsol+U DFPT permittivity and Born charges with their ground state (18 atoms, 48 k-points, 64-point k-mesh for the field's response in a reduced basis, 192-point k-mesh for the sum of the electric susceptibility, spin-polarised): 96 s on 16 vCPUs (AMD EPYC).", "phonopy, phonon spectrum and thermal properties from given force constants (9 atoms): 4 s on 4 vCPUs (AMD EPYC).", "phonopy, phonon spectrum and thermal properties from given force constants (9 atoms): 20 s on 1 vCPU (Intel Xeon).", "phonopy, phonon density of states from given force constants (9 atoms): 8 s on 1 vCPU (Intel Xeon).", "phonopy, phonon dispersion from given force constants (9 atoms): 1 s on 1 vCPU (Intel Xeon).", "Together these used 27 vCPU-hours."]}}